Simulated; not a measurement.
{"reaction": "Sb(iPr)Cl2 → SbCl2 + iPr", "what": "Loss of iPr from dichloro(isopropyl)antimony as a radical, in the gas", "ligands": {"iPr": "isopropyl"}, "about": "Each species is calculated as one uncharged molecule in vacuum, in its lowest form found, whatever its form in a real solid, liquid or vapour. Molecules are chosen to fill series, and some have never been made.", "series": ["Loss of iPr from M(iPr)Cl2 as a radical, in the gas", "Loss of X from SbCl2X as a radical, in the gas", "Loss of iPr from Sb(iPr)Z2 as a radical, in the gas"], "method": {"program": "The DFT code, in Gaussian basis sets, with all electrons and scalar relativity (X2C).", "structures": "Shapes, conformers and spins were searched with the learned potential OrbMol-v2. The lowest few of each spin were then relaxed in PBE0-D3(BJ), which also gave the harmonic vibrations. That used x2c-TZVPPall on C and H, and the energies' basis on other atoms.", "energies": "Single points on those structures, each with a search for lower electronic states, in x2c-TZVPPall (quadruple zeta from K on) with added diffuse functions, and with no counterpoise correction. Open shells are unrestricted, and so is a singlet where that lowers it. Each species has the spin that is lowest in ωB97M-V, which is the main method. ωB97M(2) is a double hybrid.", "CCSD(T)": "On restricted Hartree–Fock orbitals, in x2c-TZVPPall, plus MP2's change on going to x2c-QZVPPall with added diffuse functions. Hf to Hg instead have cc-pwCVTZ-PP and cc-pwCVQZ-PP, with core potentials. The valence is correlated, with any shells just under it, and the rest is frozen. It isn't extrapolated to a complete basis.", "thermal_terms": "An ideal gas at 1 bar, of rigid rotors with PBE0-D3(BJ)'s unscaled harmonic vibrations. The entropy of modes under about 100 cm⁻¹ is damped by Grimme's formula. Only one conformer counts, so entropies and free energies of floppy molecules are rough. All the methods share these terms, and the spin–orbit shift.", "charges_and_bond_orders": "Intrinsic charges and spin populations come from the DFT code's own form of intrinsic atomic orbitals, and bond orders are Wiberg–Mayer indices in similar orbitals.", "spin_orbit_coupling": "Its shift is that of self-consistent two-component PBE0, in a triple-zeta basis with spin–orbit core potentials on heavy atoms. A light degenerate radical has its first-order lowering instead, and a free F, Cl or Br atom has its hydride's shift plus that lowering (an atom's from the DFT code's built-in PBE atom)."}, "check_against_measurements": "On 36 measured main-group bond enthalpies (nearly all to H, halogens or alkyls, and none of them to Ga or In), ωB97M-V is off by a mean of 10 kJ/mol (3.1%), and passes the marks that were set beforehand. Its changes between like molecules are 18% off, and 40 of the 40 clear ones have the right sign. The other methods' mean errors are PBE0-D3(BJ) 4.7% on 39, r²SCAN-D4 5.4% on 39, ωB97M(2) 3.3%, CCSD(T) 3.3% on 38. Cases that the two ωB97M functionals were probably fitted to don't count for those.", "check_of_the_search": "Of 139 random reactions that were searched again, with 2.5 times the effort and other random starts, 0 of 263 species and 2 of 32 saddles came out over 4 kJ/mol lower. The largest fall in a barrier was 41 kJ/mol (13%). The reaction enthalpies moved by a mean of 0.1 kJ/mol (0.04%). That leaves out 1 whose repeat hadn't ended.", "products_less_reactants": {"enthalpy_at_298_K_kJ_per_mol": {"ωB97M-V": 223.2, "PBE0-D3(BJ)": 216.0, "r²SCAN-D4": 199.5, "ωB97M(2)": 234.9, "CCSD(T)": 232.7}, "agreement": "The 5 values agree on its sign. They span 35 kJ/mol, or 16% of ωB97M-V's.", "its_parts_kJ_per_mol": {"ωB97M-V electronic energy": 236.4, "spin–orbit shift": -0.9, "PBE0-D3(BJ) zero-point energy": -15.0, "heating to 298 K": 2.8}, "PBE0-D3(BJ)_entropy_at_298_K_J_per_mol_K": 188, "ωB97M-V_Gibbs_energy_at_1_bar_kJ_per_mol": {"298 K": 167, "500 K": 128, "700 K": 90}, "D3(BJ)_dispersion's_part_of_PBE0's_value_kJ_per_mol": 17.4}, "the_broken_bond_in_PBE0-D3(BJ)": {"ligand": "iPr", "distances_Å": {"Sb–C": 2.17}, "bond_order": 0.89, "relaxed_force_constant_N_per_m": 183, "ligand's_intrinsic_charge_e": -0.17, "ligand's_Bader_charge_e": -0.25, "electronic_energy_to_part_the_unrelaxed_fragments_kJ_per_mol": 256, "their_relaxation_afterwards_kJ_per_mol": {"the rest": 0, "the ligand": -28}}, "ceilings_on_the_rate": {"method": "A rough ceiling, as no path was searched: the equilibrium constant, times the rate at which the two products would rejoin if every collision of hard spheres 5 Å across did so, and at most kT/h. A barrier to rejoining, a change of spin or the need to line up makes the real rate lower, perhaps by powers of ten. It's the forward rate alone, in the high-pressure limit, so a small molecule at a reactor's pressure can be far slower, and a surface far faster. The rates aren't checked against measurements, and an error of 10 kJ/mol changes one 8-fold at 300 °C. The methods share their entropies, whose error can be tenfold too, and isn't in the spread.", "200 °C": {"log10_of_the_rate_per_s": {"ωB97M-V": -4.9, "PBE0-D3(BJ)": -4.1, "r²SCAN-D4": -2.3, "ωB97M(2)": -6.2, "CCSD(T)": -6.0}, "spread_across_methods_in_powers_of_ten": 3.9, "in_ωB97M-V": {"set_by": "the products' parting", "ΔH_kJ_per_mol": 222, "log10_of_the_prefactor_of_exp(−ΔH/RT)_per_s": 19.6}}, "300 °C": {"log10_of_the_rate_per_s": {"ωB97M-V": -0.7, "PBE0-D3(BJ)": 0.0, "r²SCAN-D4": 1.5, "ωB97M(2)": -1.7, "CCSD(T)": -1.5}, "spread_across_methods_in_powers_of_ten": 3.2, "in_ωB97M-V": {"set_by": "the products' parting", "ΔH_kJ_per_mol": 221, "log10_of_the_prefactor_of_exp(−ΔH/RT)_per_s": 19.5}}, "400 °C": {"log10_of_the_rate_per_s": {"ωB97M-V": 2.3, "PBE0-D3(BJ)": 2.9, "r²SCAN-D4": 4.2, "ωB97M(2)": 1.4, "CCSD(T)": 1.6}, "spread_across_methods_in_powers_of_ten": 2.8, "in_ωB97M-V": {"set_by": "the products' parting", "ΔH_kJ_per_mol": 220, "log10_of_the_prefactor_of_exp(−ΔH/RT)_per_s": 19.4}}}, "species": [{"species": "Sb(iPr)Cl2", "name": "dichloro(isopropyl)antimony", "formula": "C3H7Cl2Sb", "spin": "singlet", "starts_relaxed": {"by the learned potential": 24, "by DFT, until clearly higher": 2}, "in_PBE0-D3(BJ)": {"bonds_to_the_centre": [{"ligand": "iPr", "count": 1, "distances_Å": {"Sb–C": 2.17}, "bond_order": 0.89, "relaxed_force_constant_N_per_m": 183, "ligand's_intrinsic_charge_e": -0.17}, {"ligand": "Cl", "count": 2, "distances_Å": {"Sb–Cl": 2.352}, "bond_order": 0.84, "relaxed_force_constant_N_per_m": 206, "ligand's_intrinsic_charge_e": -0.38}], "angles_degrees": {"C–Sb–Cl": [95, 96], "Cl–Sb–Cl": [99]}, "centre's_charge_e": {"intrinsic": 0.94, "Bader": 1.38}, "dipole_moment_D": 3.25, "highest_filled_level_eV": -7.28, "orbital_gap_eV": 5.74, "zero_point_energy_kJ_per_mol": 251.2, "entropy_at_298_K_J_per_mol_K": 408, "strongest_harmonic_infrared_bands_[cm⁻¹,km/mol]": [[350, 68], [366, 34], [3035, 66], [3098, 19], [3110, 25]], "atoms_Å": "Sb 0.000 0.000 0.000; C -0.338 -2.530 1.774; C -1.022 -1.807 0.634; C -1.208 -2.686 -0.594; H 0.652 -2.880 1.476; H -0.222 -1.894 2.652; H -0.927 -3.405 2.065; H -1.994 -1.422 0.965; H -0.245 -3.041 -0.969; H -1.720 -2.170 -1.411; H -1.805 -3.567 -0.341; Cl 0.306 0.888 2.157; Cl 2.104 -1.023 -0.257"}}, {"species": "SbCl2", "name": "antimony dichloride", "formula": "Cl2Sb", "spin": "doublet", "⟨S²⟩_in_ωB97M-V": 0.754, "starts_relaxed": {"by the learned potential": 8, "by DFT, until clearly higher": 3}, "in_PBE0-D3(BJ)": {"bonds_to_the_centre": [{"ligand": "Cl", "count": 2, "distances_Å": {"Sb–Cl": 2.336}, "bond_order": 0.94, "relaxed_force_constant_N_per_m": 220, "ligand's_intrinsic_charge_e": -0.35}], "angles_degrees": {"Cl–Sb–Cl": [98]}, "centre's_charge_e": {"intrinsic": 0.7, "Bader": 1.08}, "centre's_intrinsic_spin_population": 0.9, "dipole_moment_D": 2.43, "highest_filled_level_eV": -6.36, "orbital_gap_eV": 3.0, "zero_point_energy_kJ_per_mol": 5.2, "entropy_at_298_K_J_per_mol_K": 310, "strongest_harmonic_infrared_bands_[cm⁻¹,km/mol]": [[126, 2], [361, 79], [379, 32]], "atoms_Å": "Sb 0.000 0.000 0.000; Cl 1.176 -1.853 0.801; Cl -2.117 -0.566 0.812"}}, {"species": "iPr", "name": "isopropyl radical", "formula": "C3H7", "smiles": "C[CH]C", "spin": "doublet", "⟨S²⟩_in_ωB97M-V": 0.754}], "run_times": ["search over shapes, conformers and spins, with the learned potential OrbMol-v2, 3 runs (3 to 13 atoms): 12 to 47 s each on 4 vCPUs (AMD EPYC, Intel Xeon).", "PBE0-D3(BJ) relaxations and vibrations, in the DFT code (13 atoms): 152 s on 8 vCPUs (AMD EPYC).", "single points in four functionals, with PBE0's charges and bond orders, in the DFT code (13 atoms): 95 s on 8 vCPUs (AMD EPYC).", "PBE0-D3(BJ) relaxations and vibrations, in the DFT code, 2 runs (3 to 10 atoms): 15 to 115 s each on 4 vCPUs (AMD EPYC).", "single points in four functionals, with PBE0's charges and bond orders, in the DFT code, 2 runs (3 to 10 atoms): 28 to 29 s each on 4 vCPUs (AMD EPYC).", "PBE0 single points without and with spin–orbit coupling, in the DFT code, 3 runs (3 to 13 atoms): 13 to 18 s each on 4 vCPUs (AMD EPYC).", "CCSD(T) in a triple-zeta basis, and MP2 in a quadruple-zeta one, in the DFT code (13 atoms): 109 s on 16 vCPUs (AMD EPYC).", "CCSD(T) in a triple-zeta basis, and MP2 in a quadruple-zeta one, in the DFT code, 2 runs (3 to 10 atoms): 17 to 24 s each on 8 vCPUs (AMD EPYC).", "PBE0-D3(BJ) single points of the two unrelaxed fragments, in the DFT code (3 atoms): 7 s on 4 vCPUs (AMD EPYC)."]}